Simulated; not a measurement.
{"series": "A molecule breaks one of a surface atom's bonds (the etchant: H₂O; the surface: Si₀.₅Ge₀.₅(100)-(2×1), with one H on each dimer atom; the site: 3; the bond: to *Si (a back bond); the atom's end groups: (OH)₂; the atom's bonds to the solid: 2; the earlier steps: 1 × H₂O)", "what_changes": "the proton's relay", "about": "These values are gathered from the members' own records, and the series may have further members that aren't given here. A pair of members is compared in the methods that have both. The methods disagree on it if two put it in opposite orders, each by more than any stated margin, and it's otherwise too close to tell if one is within that margin. Signs are counted likewise. A percentage is null where the mean size is within the margin. Agreement between methods doesn't show that they're right.", "quantities": [{"quantity": "the barrier from the lowest earlier minimum on the surface to the saddle, in eV", "methods_and_checks": ["Plane-wave PAW DFT on slabs in VASP 6.6.1, with no zero-point terms. A learned potential proposed the structures, r²SCAN+rVV10 converged them, and any other method is a single point on those. Where 17 saddles from the same search were set against experiments, mostly for small molecules on silicon and metals, r²SCAN+rVV10's energy from the gas was off by 0.38 eV on average (70% of their mean size), and too low in 16. Against seven measured activation energies of eliminations from silanes, halodisilanes and germanes in the gas, r²SCAN+rVV10 with zero-point terms was off by 0.18 eV on average (8%), and missed our mark on the changes between like reactions (0.28 eV off, or about 100% of their mean size). On those molecules ωB97M-V (7%) and CCSD(T) (5%) met our marks. The highest step of one atom's removal didn't predict the measured activation energies of eight whole etches of Si and SiO₂, and missed our mark. Three of those, all by halogens or their atoms, had a stage for which no path to a stable product was found, and the other five were off by 0.8 eV on average (about 80%). These checks, and any counts of repeated searches, are from calculations in our DFT code, another code. The quickest 26 of 28 steps that were searched afresh in both codes had the same sort of outcome, though in one a search found only a part of the path. Their r²SCAN+rVV10 barriers and other energies differed by a mean 0.018 eV (under 2%), and by at most 0.05 eV but for two reaction energies (0.13 and 0.28 eV), whose searches probably found different products. The other 2 weren't compared. RPBE has no dispersion term, so can put a state that dispersion binds, as it does a large adsorbed molecule, far too high. The methods' agreement is therefore also counted without it. A value “on a cluster” is a hybrid's on the slab, corrected to the named method on a cluster that is cut from it, and so isn't independent of that hybrid's."], "members": [{"member": "H₂O", "note": "Its own record lists a doubt.", "r²SCAN+rVV10": 2.25, "HSE06-D3(BJ)": 2.34, "rev-vdW-DF2": 2.26, "RPBE": 2.5, "ωB97M-V on a cluster": 2.41}, {"member": "none", "note": "Its own record lists a doubt.", "r²SCAN+rVV10": 1.71, "CCSD(T) on a cluster": 1.87, "HSE06-D3(BJ)": 1.7, "rev-vdW-DF2": 1.63, "RPBE": 1.68, "ωB97M-V on a cluster": 1.74}], "agreement": {"margin": 0.03, "all methods but RPBE and ωB97M-V on a cluster and CCSD(T) on a cluster": {"on_each_member's_sign": {"agree": 2, "disagree": 0}, "on_each_pair's_order": {"agree": 1, "disagree": 0}}, "all methods": {"on_each_member's_sign": {"agree": 2, "disagree": 0}, "on_each_pair's_order": {"agree": 1, "disagree": 0}}, "HSE06-D3(BJ) against r²SCAN+rVV10": {"on_each_member's_sign": {"agree": 2, "disagree": 0}, "on_each_pair's_order": {"agree": 1, "disagree": 0}, "mean_difference": 0.04, "mean_absolute_difference_as_percent_of_the_mean_size": 2.5, "mean_absolute_difference_in_changes_between_members_as_percent_of_their_mean_size": 18.5}, "rev-vdW-DF2 against r²SCAN+rVV10": {"on_each_member's_sign": {"agree": 2, "disagree": 0}, "on_each_pair's_order": {"agree": 1, "disagree": 0}, "mean_difference": -0.035, "mean_absolute_difference_as_percent_of_the_mean_size": 2.3, "mean_absolute_difference_in_changes_between_members_as_percent_of_their_mean_size": 16.7}, "RPBE against r²SCAN+rVV10": {"on_each_member's_sign": {"agree": 2, "disagree": 0}, "on_each_pair's_order": {"agree": 1, "disagree": 0}, "mean_difference": 0.11, "mean_absolute_difference_as_percent_of_the_mean_size": 7.1, "mean_absolute_difference_in_changes_between_members_as_percent_of_their_mean_size": 51.9}, "ωB97M-V on a cluster against r²SCAN+rVV10": {"on_each_member's_sign": {"agree": 2, "disagree": 0}, "on_each_pair's_order": {"agree": 1, "disagree": 0}, "mean_difference": 0.095, "mean_absolute_difference_as_percent_of_the_mean_size": 4.8, "mean_absolute_difference_in_changes_between_members_as_percent_of_their_mean_size": 24.1}}}, {"quantity": "the largest rise on the whole way from the reactants to the products, any desorption included, in eV", "methods_and_checks": ["Plane-wave PAW DFT on slabs in VASP 6.6.1, with no zero-point terms. A learned potential proposed the structures, r²SCAN+rVV10 converged them, and any other method is a single point on those. Where 17 saddles from the same search were set against experiments, mostly for small molecules on silicon and metals, r²SCAN+rVV10's energy from the gas was off by 0.38 eV on average (70% of their mean size), and too low in 16. Against seven measured activation energies of eliminations from silanes, halodisilanes and germanes in the gas, r²SCAN+rVV10 with zero-point terms was off by 0.18 eV on average (8%), and missed our mark on the changes between like reactions (0.28 eV off, or about 100% of their mean size). On those molecules ωB97M-V (7%) and CCSD(T) (5%) met our marks. The highest step of one atom's removal didn't predict the measured activation energies of eight whole etches of Si and SiO₂, and missed our mark. Three of those, all by halogens or their atoms, had a stage for which no path to a stable product was found, and the other five were off by 0.8 eV on average (about 80%). These checks, and any counts of repeated searches, are from calculations in our DFT code, another code. The quickest 26 of 28 steps that were searched afresh in both codes had the same sort of outcome, though in one a search found only a part of the path. Their r²SCAN+rVV10 barriers and other energies differed by a mean 0.018 eV (under 2%), and by at most 0.05 eV but for two reaction energies (0.13 and 0.28 eV), whose searches probably found different products. The other 2 weren't compared. RPBE has no dispersion term, so can put a state that dispersion binds, as it does a large adsorbed molecule, far too high. The methods' agreement is therefore also counted without it. A value “on a cluster” is a hybrid's on the slab, corrected to the named method on a cluster that is cut from it, and so isn't independent of that hybrid's."], "members": [{"member": "H₂O", "note": "Its own record lists a doubt.", "r²SCAN+rVV10": 2.25, "HSE06-D3(BJ)": 2.34, "rev-vdW-DF2": 2.26, "RPBE": 2.5, "ωB97M-V on a cluster": 2.41}, {"member": "none", "note": "Its own record lists a doubt.", "r²SCAN+rVV10": 1.71, "CCSD(T) on a cluster": 1.87, "HSE06-D3(BJ)": 1.7, "rev-vdW-DF2": 1.63, "RPBE": 1.68, "ωB97M-V on a cluster": 1.74}], "agreement": {"margin": 0.03, "all methods but RPBE and ωB97M-V on a cluster and CCSD(T) on a cluster": {"on_each_member's_sign": {"agree": 2, "disagree": 0}, "on_each_pair's_order": {"agree": 1, "disagree": 0}}, "all methods": {"on_each_member's_sign": {"agree": 2, "disagree": 0}, "on_each_pair's_order": {"agree": 1, "disagree": 0}}, "HSE06-D3(BJ) against r²SCAN+rVV10": {"on_each_member's_sign": {"agree": 2, "disagree": 0}, "on_each_pair's_order": {"agree": 1, "disagree": 0}, "mean_difference": 0.04, "mean_absolute_difference_as_percent_of_the_mean_size": 2.5, "mean_absolute_difference_in_changes_between_members_as_percent_of_their_mean_size": 18.5}, "rev-vdW-DF2 against r²SCAN+rVV10": {"on_each_member's_sign": {"agree": 2, "disagree": 0}, "on_each_pair's_order": {"agree": 1, "disagree": 0}, "mean_difference": -0.035, "mean_absolute_difference_as_percent_of_the_mean_size": 2.3, "mean_absolute_difference_in_changes_between_members_as_percent_of_their_mean_size": 16.7}, "RPBE against r²SCAN+rVV10": {"on_each_member's_sign": {"agree": 2, "disagree": 0}, "on_each_pair's_order": {"agree": 1, "disagree": 0}, "mean_difference": 0.11, "mean_absolute_difference_as_percent_of_the_mean_size": 7.1, "mean_absolute_difference_in_changes_between_members_as_percent_of_their_mean_size": 51.9}, "ωB97M-V on a cluster against r²SCAN+rVV10": {"on_each_member's_sign": {"agree": 2, "disagree": 0}, "on_each_pair's_order": {"agree": 1, "disagree": 0}, "mean_difference": 0.095, "mean_absolute_difference_as_percent_of_the_mean_size": 4.8, "mean_absolute_difference_in_changes_between_members_as_percent_of_their_mean_size": 24.1}}}, {"quantity": "the saddle's energy from the gas, in eV", "methods_and_checks": ["Plane-wave PAW DFT on slabs in VASP 6.6.1, with no zero-point terms. A learned potential proposed the structures, r²SCAN+rVV10 converged them, and any other method is a single point on those. Where 17 saddles from the same search were set against experiments, mostly for small molecules on silicon and metals, r²SCAN+rVV10's energy from the gas was off by 0.38 eV on average (70% of their mean size), and too low in 16. Against seven measured activation energies of eliminations from silanes, halodisilanes and germanes in the gas, r²SCAN+rVV10 with zero-point terms was off by 0.18 eV on average (8%), and missed our mark on the changes between like reactions (0.28 eV off, or about 100% of their mean size). On those molecules ωB97M-V (7%) and CCSD(T) (5%) met our marks. The highest step of one atom's removal didn't predict the measured activation energies of eight whole etches of Si and SiO₂, and missed our mark. Three of those, all by halogens or their atoms, had a stage for which no path to a stable product was found, and the other five were off by 0.8 eV on average (about 80%). These checks, and any counts of repeated searches, are from calculations in our DFT code, another code. The quickest 26 of 28 steps that were searched afresh in both codes had the same sort of outcome, though in one a search found only a part of the path. Their r²SCAN+rVV10 barriers and other energies differed by a mean 0.018 eV (under 2%), and by at most 0.05 eV but for two reaction energies (0.13 and 0.28 eV), whose searches probably found different products. The other 2 weren't compared. RPBE has no dispersion term, so can put a state that dispersion binds, as it does a large adsorbed molecule, far too high. The methods' agreement is therefore also counted without it. A value “on a cluster” is a hybrid's on the slab, corrected to the named method on a cluster that is cut from it, and so isn't independent of that hybrid's."], "members": [{"member": "H₂O", "note": "Its own record lists a doubt.", "r²SCAN+rVV10": 1.13, "HSE06-D3(BJ)": 1.3, "rev-vdW-DF2": 1.2, "RPBE": 2.06, "ωB97M-V on a cluster": 1.4}, {"member": "none", "note": "Its own record lists a doubt.", "r²SCAN+rVV10": 1.19, "CCSD(T) on a cluster": 1.42, "HSE06-D3(BJ)": 1.23, "rev-vdW-DF2": 1.14, "RPBE": 1.48, "ωB97M-V on a cluster": 1.29}], "agreement": {"margin": 0.03, "all methods but RPBE and ωB97M-V on a cluster and CCSD(T) on a cluster": {"on_each_member's_sign": {"agree": 2, "disagree": 0}, "on_each_pair's_order": {"agree": 0, "disagree": 1}}, "all methods": {"on_each_member's_sign": {"agree": 2, "disagree": 0}, "on_each_pair's_order": {"agree": 0, "disagree": 1}}, "HSE06-D3(BJ) against r²SCAN+rVV10": {"on_each_member's_sign": {"agree": 2, "disagree": 0}, "on_each_pair's_order": {"agree": 0, "disagree": 1}, "mean_difference": 0.105, "mean_absolute_difference_as_percent_of_the_mean_size": 9.1, "mean_absolute_difference_in_changes_between_members_as_percent_of_their_mean_size": 216.7}, "rev-vdW-DF2 against r²SCAN+rVV10": {"on_each_member's_sign": {"agree": 2, "disagree": 0}, "on_each_pair's_order": {"agree": 0, "disagree": 1}, "mean_difference": 0.01, "mean_absolute_difference_as_percent_of_the_mean_size": 5.2, "mean_absolute_difference_in_changes_between_members_as_percent_of_their_mean_size": 200.0}, "RPBE against r²SCAN+rVV10": {"on_each_member's_sign": {"agree": 2, "disagree": 0}, "on_each_pair's_order": {"agree": 0, "disagree": 1}, "mean_difference": 0.61, "mean_absolute_difference_as_percent_of_the_mean_size": 52.6, "mean_absolute_difference_in_changes_between_members_as_percent_of_their_mean_size": 1066.7}, "ωB97M-V on a cluster against r²SCAN+rVV10": {"on_each_member's_sign": {"agree": 2, "disagree": 0}, "on_each_pair's_order": {"agree": 0, "disagree": 1}, "mean_difference": 0.185, "mean_absolute_difference_as_percent_of_the_mean_size": 15.9, "mean_absolute_difference_in_changes_between_members_as_percent_of_their_mean_size": 283.3}}}, {"quantity": "the adsorption energy, in eV", "methods_and_checks": ["Plane-wave PAW DFT on slabs in VASP 6.6.1, with no zero-point terms. A learned potential proposed the structures, r²SCAN+rVV10 converged them, and any other method is a single point on those. Where 17 saddles from the same search were set against experiments, mostly for small molecules on silicon and metals, r²SCAN+rVV10's energy from the gas was off by 0.38 eV on average (70% of their mean size), and too low in 16. Against seven measured activation energies of eliminations from silanes, halodisilanes and germanes in the gas, r²SCAN+rVV10 with zero-point terms was off by 0.18 eV on average (8%), and missed our mark on the changes between like reactions (0.28 eV off, or about 100% of their mean size). On those molecules ωB97M-V (7%) and CCSD(T) (5%) met our marks. The highest step of one atom's removal didn't predict the measured activation energies of eight whole etches of Si and SiO₂, and missed our mark. Three of those, all by halogens or their atoms, had a stage for which no path to a stable product was found, and the other five were off by 0.8 eV on average (about 80%). These checks, and any counts of repeated searches, are from calculations in our DFT code, another code. The quickest 26 of 28 steps that were searched afresh in both codes had the same sort of outcome, though in one a search found only a part of the path. Their r²SCAN+rVV10 barriers and other energies differed by a mean 0.018 eV (under 2%), and by at most 0.05 eV but for two reaction energies (0.13 and 0.28 eV), whose searches probably found different products. The other 2 weren't compared. RPBE has no dispersion term, so can put a state that dispersion binds, as it does a large adsorbed molecule, far too high. The methods' agreement is therefore also counted without it. A value “on a cluster” is a hybrid's on the slab, corrected to the named method on a cluster that is cut from it, and so isn't independent of that hybrid's."], "members": [{"member": "H₂O", "note": "Its own record lists a doubt.", "r²SCAN+rVV10": -1.12, "HSE06-D3(BJ)": -1.04, "rev-vdW-DF2": -1.06, "RPBE": -0.44, "ωB97M-V on a cluster": -1.01}, {"member": "none", "note": "Its own record lists a doubt.", "r²SCAN+rVV10": -0.52, "CCSD(T) on a cluster": -0.45, "HSE06-D3(BJ)": -0.48, "rev-vdW-DF2": -0.49, "RPBE": -0.2, "ωB97M-V on a cluster": -0.46}], "agreement": {"margin": 0.03, "all methods but RPBE and ωB97M-V on a cluster and CCSD(T) on a cluster": {"on_each_member's_sign": {"agree": 2, "disagree": 0}, "on_each_pair's_order": {"agree": 1, "disagree": 0}}, "all methods": {"on_each_member's_sign": {"agree": 2, "disagree": 0}, "on_each_pair's_order": {"agree": 1, "disagree": 0}}, "HSE06-D3(BJ) against r²SCAN+rVV10": {"on_each_member's_sign": {"agree": 2, "disagree": 0}, "on_each_pair's_order": {"agree": 1, "disagree": 0}, "mean_difference": 0.06, "mean_absolute_difference_as_percent_of_the_mean_size": 7.3, "mean_absolute_difference_in_changes_between_members_as_percent_of_their_mean_size": 6.7}, "rev-vdW-DF2 against r²SCAN+rVV10": {"on_each_member's_sign": {"agree": 2, "disagree": 0}, "on_each_pair's_order": {"agree": 1, "disagree": 0}, "mean_difference": 0.045, "mean_absolute_difference_as_percent_of_the_mean_size": 5.5, "mean_absolute_difference_in_changes_between_members_as_percent_of_their_mean_size": 5.0}, "RPBE against r²SCAN+rVV10": {"on_each_member's_sign": {"agree": 2, "disagree": 0}, "on_each_pair's_order": {"agree": 1, "disagree": 0}, "mean_difference": 0.5, "mean_absolute_difference_as_percent_of_the_mean_size": 61.0, "mean_absolute_difference_in_changes_between_members_as_percent_of_their_mean_size": 60.0}, "ωB97M-V on a cluster against r²SCAN+rVV10": {"on_each_member's_sign": {"agree": 2, "disagree": 0}, "on_each_pair's_order": {"agree": 1, "disagree": 0}, "mean_difference": 0.085, "mean_absolute_difference_as_percent_of_the_mean_size": 10.4, "mean_absolute_difference_in_changes_between_members_as_percent_of_their_mean_size": 8.3}}}, {"quantity": "the reaction energy, in eV", "methods_and_checks": ["Plane-wave PAW DFT on slabs in VASP 6.6.1, with no zero-point terms. A learned potential proposed the structures, r²SCAN+rVV10 converged them, and any other method is a single point on those. Where 17 saddles from the same search were set against experiments, mostly for small molecules on silicon and metals, r²SCAN+rVV10's energy from the gas was off by 0.38 eV on average (70% of their mean size), and too low in 16. Against seven measured activation energies of eliminations from silanes, halodisilanes and germanes in the gas, r²SCAN+rVV10 with zero-point terms was off by 0.18 eV on average (8%), and missed our mark on the changes between like reactions (0.28 eV off, or about 100% of their mean size). On those molecules ωB97M-V (7%) and CCSD(T) (5%) met our marks. The highest step of one atom's removal didn't predict the measured activation energies of eight whole etches of Si and SiO₂, and missed our mark. Three of those, all by halogens or their atoms, had a stage for which no path to a stable product was found, and the other five were off by 0.8 eV on average (about 80%). These checks, and any counts of repeated searches, are from calculations in our DFT code, another code. The quickest 26 of 28 steps that were searched afresh in both codes had the same sort of outcome, though in one a search found only a part of the path. Their r²SCAN+rVV10 barriers and other energies differed by a mean 0.018 eV (under 2%), and by at most 0.05 eV but for two reaction energies (0.13 and 0.28 eV), whose searches probably found different products. The other 2 weren't compared. RPBE has no dispersion term, so can put a state that dispersion binds, as it does a large adsorbed molecule, far too high. The methods' agreement is therefore also counted without it. A value “on a cluster” is a hybrid's on the slab, corrected to the named method on a cluster that is cut from it, and so isn't independent of that hybrid's. A relay comes back unchanged, so it can't change this energy. Any differences here only show which forms of the surface and the product each case's search found."], "members": [{"member": "H₂O", "note": "Its own record lists a doubt. It's to the lowest product found, which is at another bond or site than the path. The path's own is +0.02 eV in r²SCAN+rVV10.", "r²SCAN+rVV10": -0.06, "HSE06-D3(BJ)": 0.09, "rev-vdW-DF2": 0.02, "RPBE": 0.39}, {"member": "none", "note": "Its own record lists a doubt.", "r²SCAN+rVV10": -0.05, "CCSD(T) on a cluster": -0.02, "HSE06-D3(BJ)": 0.1, "rev-vdW-DF2": 0.02, "RPBE": 0.41, "ωB97M-V on a cluster": -0.08}], "agreement": {"margin": 0.03, "all methods but RPBE and CCSD(T) on a cluster and ωB97M-V on a cluster": {"on_each_member's_sign": {"agree": 0, "disagree": 2}, "on_each_pair's_order": {"agree": 0, "disagree": 0, "too_close_to_tell": 1}}, "all methods": {"on_each_member's_sign": {"agree": 0, "disagree": 2}, "on_each_pair's_order": {"agree": 0, "disagree": 0, "too_close_to_tell": 1}}, "HSE06-D3(BJ) against r²SCAN+rVV10": {"on_each_member's_sign": {"agree": 0, "disagree": 2}, "on_each_pair's_order": {"agree": 0, "disagree": 0, "too_close_to_tell": 1}, "mean_difference": 0.15, "mean_absolute_difference_as_percent_of_the_mean_size": 272.7, "mean_absolute_difference_in_changes_between_members_as_percent_of_their_mean_size": null}, "rev-vdW-DF2 against r²SCAN+rVV10": {"on_each_member's_sign": {"agree": 0, "disagree": 0, "too_close_to_tell": 2}, "on_each_pair's_order": {"agree": 0, "disagree": 0, "too_close_to_tell": 1}, "mean_difference": 0.075, "mean_absolute_difference_as_percent_of_the_mean_size": 136.4, "mean_absolute_difference_in_changes_between_members_as_percent_of_their_mean_size": null}, "RPBE against r²SCAN+rVV10": {"on_each_member's_sign": {"agree": 0, "disagree": 2}, "on_each_pair's_order": {"agree": 0, "disagree": 0, "too_close_to_tell": 1}, "mean_difference": 0.455, "mean_absolute_difference_as_percent_of_the_mean_size": 827.3, "mean_absolute_difference_in_changes_between_members_as_percent_of_their_mean_size": null}}}]}